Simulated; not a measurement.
{"reaction": "CrCl3 → CrCl2 + Cl", "what": "Loss of Cl from chromium trichloride as a radical, in the gas", "about": "Each species is calculated as one uncharged molecule in vacuum, in its lowest form found, whatever its form in a real solid, liquid or vapour. Molecules are chosen to fill series, and some have never been made.", "series": ["Loss of Cl from MCl3 as a radical, in the gas", "Loss of X from CrX3 as a radical, in the gas", "Loss of Cl from CrClₙ as a radical, in the gas"], "method": {"program": "The DFT code, in Gaussian basis sets, with all electrons and scalar relativity (X2C).", "structures": "Shapes, conformers and spins were searched with the learned potential OrbMol-v2. The lowest few of each spin were then relaxed in PBE0-D3(BJ), which also gave the harmonic vibrations. That used x2c-TZVPPall on C and H, and the energies' basis on other atoms.", "energies": "Single points on those structures, each with a search for lower electronic states, in x2c-TZVPPall (quadruple zeta from K on) with added diffuse functions, and with no counterpoise correction. Open shells are unrestricted, and so is a singlet where that lowers it. Each species has the spin that is lowest in ωB97M-V, which is the main method. ωB97M(2) is a double hybrid. Its second-order term can fail badly for a partly filled d shell, above all in the first row.", "CCSD(T)": "On restricted Hartree–Fock orbitals, in x2c-TZVPPall, plus MP2's change on going to x2c-QZVPPall with added diffuse functions. Hf to Hg instead have cc-pwCVTZ-PP and cc-pwCVQZ-PP, with core potentials. The valence is correlated, with any shells just under it, and the rest is frozen. It isn't extrapolated to a complete basis.", "thermal_terms": "An ideal gas at 1 bar, of rigid rotors with PBE0-D3(BJ)'s unscaled harmonic vibrations. The entropy of modes under about 100 cm⁻¹ is damped by Grimme's formula. Only one conformer counts, so entropies and free energies of floppy molecules are rough. All the methods share these terms, and the spin–orbit shift.", "charges_and_bond_orders": "Intrinsic charges and spin populations come from the DFT code's own form of intrinsic atomic orbitals, and bond orders are Wiberg–Mayer indices in similar orbitals.", "spin_orbit_coupling": "Only degenerate radicals' first-order lowering is counted, from their PBE0 orbitals, or for a free atom from the DFT code's built-in PBE atom."}, "check_against_measurements": "On 30 measured transition metals' bond enthalpies (nearly all to F, Cl or methyl, and none of them to Zr or Hf), ωB97M-V is off by a mean of 18 kJ/mol (4.8%), and passes the marks that were set beforehand. Its changes between like molecules are 23% off, and 47 of the 49 clear ones have the right sign. The other methods' mean errors are PBE0-D3(BJ) 3.7%, r²SCAN-D4 6.2%, ωB97M(2) 5.3%, CCSD(T) 3.8% on 25. CCSD(T)'s leaves out 1 case with a free Cu atom or opposed spins, withheld by a rule made after this check showed that such values can be far off.", "check_of_the_search": "Of 139 random reactions that were searched again, with 2.5 times the effort and other random starts, 0 of 263 species and 2 of 32 saddles came out over 4 kJ/mol lower. The largest fall in a barrier was 41 kJ/mol (13%). The reaction enthalpies moved by a mean of 0.1 kJ/mol (0.04%). That leaves out 1 whose repeat hadn't ended.", "doubts": ["Some of these results are doubtful; see the notes after them."], "products_less_reactants": {"enthalpy_at_298_K_kJ_per_mol": {"ωB97M-V": 275.2, "PBE0-D3(BJ)": 288.3, "r²SCAN-D4": 319.5, "ωB97M(2)": 294.4, "CCSD(T)": 281.4}, "agreement": "The 5 values agree on its sign. They span 44 kJ/mol, or 16% of ωB97M-V's.", "its_parts_kJ_per_mol": {"ωB97M-V electronic energy": 281.4, "spin–orbit shift": -3.7, "PBE0-D3(BJ) zero-point energy": -4.4, "heating to 298 K": 1.9}, "PBE0-D3(BJ)_entropy_at_298_K_J_per_mol_K": 131, "ωB97M-V_Gibbs_energy_at_1_bar_kJ_per_mol": {"298 K": 236, "500 K": 209, "700 K": 181}, "D3(BJ)_dispersion's_part_of_PBE0's_value_kJ_per_mol": 6.6}, "the_broken_bond_in_PBE0-D3(BJ)": {"ligand": "Cl", "distances_Å": {"Cr–Cl": 2.12}, "bond_order": 0.9, "relaxed_force_constant_N_per_m": 263, "ligand's_intrinsic_charge_e": -0.4, "ligand's_Bader_charge_e": -0.52, "electronic_energy_to_part_the_unrelaxed_fragments_kJ_per_mol": 304, "their_relaxation_afterwards_kJ_per_mol": {"the rest": -9, "the ligand": 0}}, "ceilings_on_the_rate": {"method": "A rough ceiling, as no path was searched: the equilibrium constant, times the rate at which the two products would rejoin if every collision of hard spheres 5 Å across did so, and at most kT/h. A barrier to rejoining, a change of spin or the need to line up makes the real rate lower, perhaps by powers of ten. It's the forward rate alone, in the high-pressure limit, so a small molecule at a reactor's pressure can be far slower, and a surface far faster. The rates aren't checked against measurements, and an error of 10 kJ/mol changes one 8-fold at 300 °C. The methods share their entropies, whose error can be tenfold too, and isn't in the spread.", "200 °C": {"log10_of_the_rate_per_s": {"ωB97M-V": -13.6, "PBE0-D3(BJ)": -15.1, "r²SCAN-D4": -18.5, "ωB97M(2)": -15.7, "CCSD(T)": -14.3}, "spread_across_methods_in_powers_of_ten": 4.9, "in_ωB97M-V": {"set_by": "the products' parting", "ΔH_kJ_per_mol": 275, "log10_of_the_prefactor_of_exp(−ΔH/RT)_per_s": 16.8}}, "300 °C": {"log10_of_the_rate_per_s": {"ωB97M-V": -8.3, "PBE0-D3(BJ)": -9.5, "r²SCAN-D4": -12.3, "ωB97M(2)": -10.1, "CCSD(T)": -8.9}, "spread_across_methods_in_powers_of_ten": 4.0, "in_ωB97M-V": {"set_by": "the products' parting", "ΔH_kJ_per_mol": 275, "log10_of_the_prefactor_of_exp(−ΔH/RT)_per_s": 16.8}}, "400 °C": {"log10_of_the_rate_per_s": {"ωB97M-V": -4.6, "PBE0-D3(BJ)": -5.6, "r²SCAN-D4": -8.0, "ωB97M(2)": -6.1, "CCSD(T)": -5.1}, "spread_across_methods_in_powers_of_ten": 3.4, "in_ωB97M-V": {"set_by": "the products' parting", "ΔH_kJ_per_mol": 275, "log10_of_the_prefactor_of_exp(−ΔH/RT)_per_s": 16.8}}}, "species": [{"species": "CrCl3", "name": "chromium trichloride", "formula": "Cl3Cr", "spin": "quartet", "⟨S²⟩_in_ωB97M-V": 3.809, "spins_tried": ["doublet", "quartet"], "electronic_energies_of_other_low_spins_over_this_one_kJ_per_mol": {"broken-symmetry doublet (a mixture of spins, with ⟨S²⟩ = 1.76 in ωB97M-V)": {"ωB97M-V": 89.3, "PBE0-D3(BJ)": 81.0, "r²SCAN-D4": 58.1, "ωB97M(2)": 81.9}}, "starts_relaxed": {"by the learned potential": 22, "by DFT, until clearly higher": 10}, "in_PBE0-D3(BJ)": {"bonds_to_the_centre": [{"ligand": "Cl", "count": 3, "distances_Å": {"Cr–Cl": 2.12}, "bond_order": 0.9, "relaxed_force_constant_N_per_m": 263, "ligand's_intrinsic_charge_e": -0.4}], "angles_degrees": {"Cl–Cr–Cl": [120]}, "centre's_charge_e": {"intrinsic": 1.19, "Bader": 1.55}, "centre's_intrinsic_spin_population": 3.19, "dipole_moment_D": 0.33, "highest_filled_level_eV": -8.61, "orbital_gap_eV": 3.98, "zero_point_energy_kJ_per_mol": 9.8, "entropy_at_298_K_J_per_mol_K": 340, "strongest_harmonic_infrared_bands_[cm⁻¹,km/mol]": [[505, 249]], "atoms_Å": "Cr 0.000 0.000 0.000; Cl 0.511 -2.057 0.028; Cl -1.879 0.608 -0.771; Cl 1.467 1.456 0.472"}}, {"species": "CrCl2", "name": "chromium dichloride", "formula": "Cl2Cr", "spin": "quintet", "⟨S²⟩_in_ωB97M-V": 6.023, "spins_tried": ["singlet", "triplet", "quintet"], "starts_relaxed": {"by the learned potential": 22, "by DFT, until clearly higher": 10}, "in_PBE0-D3(BJ)": {"bonds_to_the_centre": [{"ligand": "Cl", "count": 2, "distances_Å": {"Cr–Cl": 2.167}, "bond_order": 0.77, "relaxed_force_constant_N_per_m": 229, "ligand's_intrinsic_charge_e": -0.54}], "angles_degrees": {"Cl–Cr–Cl": [143]}, "centre's_charge_e": {"intrinsic": 1.08, "Bader": 1.27}, "centre's_intrinsic_spin_population": 4.07, "dipole_moment_D": 2.44, "highest_filled_level_eV": -7.72, "orbital_gap_eV": 3.69, "zero_point_energy_kJ_per_mol": 5.4, "entropy_at_298_K_J_per_mol_K": 306, "strongest_harmonic_infrared_bands_[cm⁻¹,km/mol]": [[363, 14], [487, 144]], "atoms_Å": "Cr 0.000 0.000 0.000; Cl -2.041 -0.141 0.716; Cl 1.397 -0.816 -1.443"}}, {"species": "Cl", "name": "chlorine atom", "formula": "Cl", "smiles": "[Cl]", "spin": "doublet", "⟨S²⟩_in_ωB97M-V": 0.752}], "notes_on_the_results": {"doubts": ["CCSD(T) is unsure for CrCl3, whose T1 diagnostic is 0.054."]}, "run_times": ["search over shapes, conformers and spins, with the learned potential OrbMol-v2, 2 runs (3 to 4 atoms): 15 to 25 s each on 4 vCPUs (AMD EPYC).", "PBE0-D3(BJ) relaxations and vibrations, in the DFT code, 3 runs (1 to 4 atoms): 5 to 1,019 s each on 4 vCPUs (AMD EPYC, Intel Xeon).", "single points in four functionals, with PBE0's charges and bond orders, in the DFT code, 4 runs (1 to 4 atoms): 7 to 166 s each on 4 vCPUs (AMD EPYC, Intel Xeon).", "CCSD(T) in a triple-zeta basis, and MP2 in a quadruple-zeta one, in the DFT code (4 atoms): 248 s on 8 vCPUs (AMD EPYC).", "CCSD(T) in a triple-zeta basis, and MP2 in a quadruple-zeta one, in the DFT code, 2 runs (1 to 3 atoms): 4 to 50 s each on 4 vCPUs (AMD EPYC).", "PBE0-D3(BJ) single points of the two unrelaxed fragments, in the DFT code (3 atoms): 9 s on 4 vCPUs (AMD EPYC)."]}